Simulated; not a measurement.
{"formula": "La8Ru3Rh", "space_group": "Cm", "property": "Mössbauer parameters", "of": {"nucleus": "99Ru"}, "method": {"name": "r²SCAN", "program": "dft", "known_error": "In our tests its isomer shifts missed 11 measured ones by 0.06 mm/s on average, of a range of 1.9."}, "notes": ["The parameters are for atoms at rest. Velocities are for the γ ray of 89.4 keV. The coupling is eQVzz, for the excited level's tabulated quadrupole moment Q of +231 mb (Stone, IAEA, INDC(NDS)-0833, 2021). A site's number counts its element's sites in the structure's order.", "The isomer shift is against Ru metal, from the density at the nucleus by a straight line that is fitted to the measured shifts of 11 sites. Four of those are complex ions, which we calculated in salts of our own choice. We haven't compared this nucleus's calculated couplings with measured ones."], "structure": {"cell": {"a": 17.275, "b": 5.638, "c": 9.17, "beta": 108.24}, "sites": [["La", "2a", 0, 0, 0], ["La", "2a", 0.0986, 0, 0.6678], ["La", "2a", 0.2069, 0, 0.3538], ["La", "2a", 0.3097, 0, 0.0058], ["La", "2a", 0.4292, 0, 0.6788], ["La", "2a", 0.5368, 0, 0.3224], ["La", "2a", 0.7743, 0, 0.6955], ["La", "2a", 0.8834, 0, 0.342], ["Ru", "2a", 0.0557, 0, 0.3069], ["Ru", "2a", 0.2588, 0, 0.723], ["Ru", "2a", 0.9531, 0, 0.7131], ["Rh", "2a", 0.3634, 0, 0.3199]], "relaxed_in": "r²SCAN", "starting_structure": "a calculated one from the Alexandria database"}, "values": {"sites": {"Ru1": {"isomer_shift_mm_per_s": 0.16, "quadrupole_coupling_mm_per_s": -0.4, "Vzz_1e21_V_per_m2": -5.14, "asymmetry": 0.65, "Vzz_axis": "along c"}, "Ru2": {"isomer_shift_mm_per_s": 0.15, "quadrupole_coupling_mm_per_s": 0.22, "Vzz_1e21_V_per_m2": 2.83, "asymmetry": 0.67, "Vzz_axis": "at 27° to its shortest bond (to La)"}, "Ru3": {"isomer_shift_mm_per_s": 0.12, "quadrupole_coupling_mm_per_s": -0.1, "Vzz_1e21_V_per_m2": -1.3, "asymmetry": 0.54, "Vzz_axis": "at 43° to its shortest bond (to La)"}}, "mean_isomer_shift_mm_per_s": 0.14}, "ground_state": {"method": "r²SCAN", "program": "dft", "energy_above_hull_meV_per_atom": 84, "magnetic_order": "none"}, "notes_on_the_results": {"notes": ["By Löwdin's projections, Ru1's d orbitals hold 7.57 electrons, and dxy + dx²−y² − (dxz + dyz)/2 − dz² is −0.02, with z along the axis of Vzz; Ru2's d orbitals hold 7.56 electrons, and dxy + dx²−y² − (dxz + dyz)/2 − dz² is +0.08, with z along the axis of Vzz; Ru3's d orbitals hold 7.58 electrons, and dxy + dx²−y² − (dxz + dyz)/2 − dz² is +0.04, with z along the axis of Vzz. These counts move charge from anions to cations, so they compare only between sites with like neighbours, and to about 0.03 electron. A positive imbalance makes Vzz more positive, but uneven p orbitals, which aren't counted, often outweigh it."]}, "run_times": {"this_property": ["r²SCAN single point with electric field gradients, 2 runs (12 atoms): 27 s (225 k-points) and 56 s (525 k-points) on 16 vCPUs (AMD EPYC).", "r²SCAN single point (12 atoms, 225 k-points): 30 s on 16 vCPUs (AMD EPYC).", "Together these used 30 vCPU-minutes."]}}